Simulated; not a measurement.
{"formula": "Ba2Ni(OH)6", "space_group": "P2_1/c", "property": "orbital make-up of the electronic states", "method": {"name": "r²SCAN+U (U = 2.4 eV on Ni), with Löwdin's projections of the states", "program": "our DFT code", "known_error": "In our tests on eleven compounds of Cr to Ni, VASP's U, which acts on other orbitals than our DFT code's, gave the d states 1 to 9 points more of the valence edge, in one made the lowest empty state another band's, and moved the d states' centre up by up to 0.4 eV and the anion's p down by up to 0.6 in the five where those were compared, while another choice of orbitals often changes a share by 10 to 60% of itself."}, "notes": ["Our DFT code projects the states on free atoms' orbitals, made orthogonal by Löwdin's method, and our own script averages over energy, so counts and shares are approximate.", "A shell's centre is the mean energy of the middle 80% of its filled states, over all its element's atoms, and its marks are the means around their 10% and 90% points. Its count includes its share of the bonds, so a formally empty shell has one too.", "What a shell has below the lowest energy that is counted, as in the 2s bands of N, O and F, is left out, so its count can be short.", "Energies are from the valence-band top, and states are counted down to −12 eV, or −17 for Ba 5p. A shell may have gaps between its marks, so its centre is a mean and needn't be a level. Weight in a distant band can pull a mark far out, and the centre too.", "The U lowers the filled states of the shell that it acts on and raises the empty ones, so these figures depend on its size.", "The shares of the highest filled and the lowest empty state are means over any states that are degenerate with them. Those within 0.3 eV can differ, since a flatter band nearby can outweigh that state.", "The rest of the states lies in shells that aren't named, such as most elements' outer s, or in no orbital, as between the atoms. Most metals' empty p shells aren't projected on, so their neighbours' counts and shares take in part of that weight.", "The empty d shell of Ba is projected on for the shares, and not for the counts.", "The d shell of Ba is wide enough to take in part of the neighbours' states, so its weight in the filled states can be too high.", "These states are calculated without spin–orbit coupling, which would split Ba 5p.", "The remaining notes are on the crystal's structure and ground state.", "In our tests on oxides of divalent Mn or Ni, the gap in r²SCAN with a U was mostly too narrow, by up to 1.8 eV.", "r²SCAN+U can choose the wrong magnetic order, or give one to a crystal that really has none."], "values": {"filled_shells": {"Ba 5p": {"electrons_per_atom": 5.9, "centre_eV": -10.63, "lower_mark_eV": -10.9, "upper_mark_eV": -9.3}, "Ni 3d": {"electrons_per_atom": 8.2, "centre_eV": -2.25, "lower_mark_eV": -4.6, "upper_mark_eV": -0.6}, "O 2p": {"electrons_per_atom": 5.2, "centre_eV": -2.7, "lower_mark_eV": -5.8, "upper_mark_eV": -0.8}, "H 1s": {"electrons_per_atom": 0.3, "centre_eV": -5.56, "lower_mark_eV": -6.7, "upper_mark_eV": -3.9}}, "shares_within_0.3_eV_of_the_valence_band_top_percent": {"O 2p": 68, "Ni 3d": 26, "Ba 5d": 2, "H 1s": 1, "the rest": 3}, "shares_within_0.3_eV_of_the_conduction_band_bottom_percent": {"Ni 3d": 81, "O 2p": 8, "H 1s": 3, "Ba 5d": 2, "the rest": 6}, "shares_of_the_highest_filled_state_percent": {"O 2p": 70, "Ni 3d": 26, "Ba 5d": 1, "the rest": 3}, "shares_of_the_lowest_empty_state_percent": {"Ni 3d": 81, "O 2p": 7, "H 1s": 4, "Ba 5d": 3, "the rest": 6}}, "structure": {"cell": {"a": 5.983, "b": 6.26, "c": 10.329, "beta": 125.08}, "sites": [["Ba", "4e", 0.2686, 0.0636, 0.7473], ["Ni", "2a", 0, 0, 0], ["O", "4e", 0.1636, 0.0118, 0.2414], ["O", "4e", 0.2187, 0.7267, 0.0357], ["O", "4e", 0.3415, 0.2056, 0.042], ["H", "4e", 0.2675, 0.1762, 0.4684], ["H", "4e", 0.3194, 0.5801, 0.8075], ["H", "4e", 0.3054, 0.7224, 0.9807]], "relaxed_in": "r²SCAN+U (U = 2.4 eV on Ni)", "starting_structure": "a measured one from the Crystallography Open Database"}, "ground_state": {"method": "r²SCAN+U", "program": "our DFT code", "energy_above_hull_meV_per_atom": 0, "magnetic_order": "antiferromagnetic"}, "notes_on_the_results": {"notes": ["The highest energy at which Ba 5p holds most of the states is −10.34 eV, and the next band begins 3.95 eV above that."]}, "run_times": {"this_property": ["Our DFT code, r²SCAN+U single point with density of states, 2 runs (30 atoms, 60 k-points, 630-point k-mesh for the density of states, spin-polarised): 2.9 to 3.1 min each on 16 vCPUs (AMD EPYC).", "Of these, the runs added for the analysis of the shells (methods run: r²SCAN+U) used 49 vCPU-minutes.", "Of these, the runs added for the analysis of the band edges (methods run: r²SCAN+U) used 47 vCPU-minutes.", "A calculation may also rest on runs that weren't added for it."]}}